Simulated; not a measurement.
{"film": "amorphous InGaZnO₄ of low density (5.24 g/cm³)", "defect": "one H in an oxygen vacancy", "method": "Plane-wave PAW DFT in VASP 6.6.1, with the potentials In_d, Ga_d_GW, Zn, O and H, at 450 eV, in a periodic amorphous cell of about 72 metal atoms, made self-consistent at the one k-point (¼, ¼, ¼). Each run begins with a rough one in PBEsol, which in a charged cell gives a BRMIX warning, as it starts from neutral atoms. Every run is a single point at a structure that r²SCAN relaxed in our DFT code, in a cell that a learned potential had quenched. A defect's structure is a minimum from a search about one site. It needn't be the lowest there, nor its charge the stable one. The cell has one defect for about 100 O, and a uniform background cancels any charge. Its O are matched to the perfect film's by the least movement, which also names any vacant site, and a distance from the defect is from the nearest of that site and its H. r²SCAN and LAK are meta-GGAs, and HSE06 is a screened hybrid. A quadrupole coupling, as NMR sees it, is C_Q = eQV_zz/h, where V_zz is the largest principal value in size of the electric field gradient at the nucleus, with the atoms at rest and no spin. η is that tensor's asymmetry, from 0 to 1, and near 1 the sign of C_Q means little. Q is 2.85783 for ²H, −25.58 for ¹⁷O, 772 for ¹¹⁵In, 107 for ⁷¹Ga and 122 for ⁶⁷Zn, in mb (Pyykkö, Mol. Phys. 116, 1328, 2018), the last good to 8%. The cores are frozen, so their polarisation is left out. The atoms described are any H, any hydroxyl's O, the nearest metal to any H on metal and, where electrons are trapped, the nearby metal or pair of metals whose spheres gain most s electrons in r²SCAN. Beside an H, those must also match the metals that hold the electrons in our DFT code. If that leaves no O or no metal, the most changed one is added, which is that within 4 Å whose 1s level the defect moves most, up or down. In, Ga and Zn count as bonded to O within 2.65, 2.35 and 2.5 Å, and to H within 2.45, 2.2 and 2.25, and H to O within 1.3.", "film's_making": "The film is modelled by 8 cubic, periodic and stoichiometric cells of 168 atoms, with no surface and no hydrogen of their own. A learned potential cooled each from a melt, at 10 K/ps from 1,900 to 700 K, in a swollen box that it then released, which left it less dense, with wider voids. r²SCAN relaxed the cells to zero pressure, though a cube keeps a shear stress of about 1 GPa, and aged them: it put a vacancy (neutral, and +2) or a proton at each O, or a hydride beside each metal atom, relaxed, undid that and relaxed again, and kept any form that was over 0.04 eV lower with no O–O or metal–metal bond. A wider search can still find lower ones. A sputtered or ALD film isn't made so, and its structure may differ.", "known_errors": "Against PySCF's r²SCAN with all electrons in 11 small molecules, the gradients at In, Ga and Zn were on average 10 to 12% too small with the usual potentials, and 2 to 4% with semicore ones, which free the next s and p shells. With either they were about 4% too small at O, and 3% too large at H. In four cells of amorphous InGaZnO₄, semicore potentials raised In's by 10%, Ga's by 9% and Zn's by 4%. No value here is corrected for that. In five defects' cells with the usual potentials, a cutoff of 600 eV or four k-points moved an element's in r²SCAN by under 1% on average. No larger cell was tried, and no second code has repeated a film.", "lab_check": "Against seven measured couplings of Zn, Ga and O in crystalline oxides and hydroxides, r²SCAN's median miss was 20%, which misses our bar of 15%, LAK's 20% and HSE06's 18%. r²SCAN's were 20 to 26% too small at three Ga, 43% at the one Zn, and up to 17% too large at three O. With semicore potentials, which we tried afterwards, its median miss was 18%. We found none at In or H, or in a film.", "series": "Quadrupole couplings: single H atoms in oxygen vacancies in amorphous InGaZnO₄ of low density (5.24 g/cm³)", "cell": {"name": "cell 5, site 151", "atoms_with_no_defect": "In24 Ga24 Zn24 O96", "side_Å": 13.19, "film's_density_g/cm³": 5.24}, "charge": "−1", "hydrogen_is": "H on metal", "metals_about_the_vacant_site_in_the_perfect_film": "Ga2Zn", "atoms_within_4_Å_of_the_defect_or_described_below,_by_their_numbers_in_this_cell,_xyz_in_Å": "the vacant site: 1.48 0.79 0.10; H 167: 0.00 0.00 0.00; Zn 70: 2.60 1.04 -0.86; Ga 25: -0.28 1.18 -1.00; Ga 42: 2.27 0.88 1.58; O 94: 1.19 2.33 -1.56; O 111: -2.06 0.75 -1.57; O 76: -0.82 2.67 0.07; O 137: -0.05 0.09 -2.80; O 100: 2.72 -0.56 -2.04; O 102: 1.02 -2.60 0.68; Ga 47: -0.80 -2.52 1.21; O 79: -0.70 -1.27 2.53; In 15: -1.41 -1.46 -2.12; O 159: -1.79 -2.34 -0.31; O 96: 0.82 0.95 2.99; In 23: -1.35 0.73 2.58; O 108: 2.93 -0.61 2.62; O 153: 4.36 1.85 -1.12; In 10: 0.78 4.04 -0.07; O 131: 3.88 1.95 2.24; O 74: -3.14 0.83 1.36; O 157: 1.36 3.85 2.04; O 163: 4.84 -0.60 0.35; Ga 44: 1.40 -0.97 -3.23; O 161: 0.53 -2.57 -2.58; Ga 29: -3.55 0.95 -0.48; In 8: 4.17 -1.77 -1.27; In 9: 5.32 1.65 0.69", "about_this_form": ["Its H is bonded as at charge +1, and metals nearby trap the two further electrons. Except in Ga-rich films with no In, such forms nearly always lie over their site's form at +1 in HSE06, even with the Fermi level at the conduction edge."], "nuclei": [{"nucleus": "²H of atom 167", "is": "an H on metal", "neighbours_(and_how_many_O_each_metal_has)": "Ga at 1.57 Å (4 O); nearest O at 2.70 and 2.79 Å", "C_Q_MHz": {"r²SCAN": 0.07, "LAK": 0.073, "HSE06": 0.071}, "η": {"r²SCAN": 0.06, "LAK": 0.06, "HSE06": 0.06}}, {"nucleus": "¹⁷O of atom 137", "is": "the most changed O within 4 Å", "neighbours_(and_how_many_O_each_metal_has)": "Ga at 1.85 Å (4 O), Ga at 2.12 Å (4 O), In at 2.17 Å (6 O), In at 2.30 Å (6 O)", "from_the_defect_Å": 2.81, "in_the_perfect_film": "Ga at 1.91 Å (4 O), Ga at 1.91 Å (4 O), In at 2.33 Å (5 O), In at 2.42 Å (6 O)", "moved_from_there_Å": 0.34, "in_the_perfect_film_in_r²SCAN": {"C_Q_MHz": 3.49, "η": 0.72}, "C_Q_MHz": {"r²SCAN": -2.02, "LAK": -1.85, "HSE06": -2.11}, "η": {"r²SCAN": 0.47, "LAK": 0.44, "HSE06": 0.49}}, {"nucleus": "⁷¹Ga of atom 25", "is": "the nearest metal to an H on metal", "neighbours": "O at 1.91, 1.92, 1.95 and 2.12 Å; H at 1.57 Å; nearest metal Zn at 2.89 Å", "from_the_defect_Å": 1.57, "in_the_perfect_film": "O at 1.81, 1.84, 1.85 and 1.91 Å; nearest metal Zn at 2.95 Å", "moved_from_there_Å": 0.3, "in_the_perfect_film_in_r²SCAN": {"C_Q_MHz": 18.3, "η": 0.18}, "C_Q_MHz": {"r²SCAN": -17.3, "LAK": -17.3, "HSE06": -17.5}, "η": {"r²SCAN": 0.59, "LAK": 0.6, "HSE06": 0.61}}, {"nucleus": "⁷¹Ga of atom 42", "is": "a metal with a share of the trapped electrons", "neighbours": "O at 1.93, 2.02 and 2.05 Å; nearest metal Zn at 2.47 Å", "from_the_defect_Å": 1.67, "in_the_perfect_film": "O at 1.84, 1.93, 1.93, 2.06 and 2.13 Å; nearest metal Zn at 2.94 Å", "moved_from_there_Å": 0.53, "s_electrons_gained_in_r²SCAN": 0.24, "in_the_perfect_film_in_r²SCAN": {"C_Q_MHz": 11.7, "η": 0.72}, "C_Q_MHz": {"r²SCAN": -33.6, "LAK": -35.1, "HSE06": -34.9}, "η": {"r²SCAN": 0.25, "LAK": 0.24, "HSE06": 0.24}}, {"nucleus": "⁶⁷Zn of atom 70", "is": "a metal with a share of the trapped electrons", "neighbours": "O at 1.95, 1.99 and 2.03 Å; nearest metal Ga at 2.47 Å", "from_the_defect_Å": 1.5, "in_the_perfect_film": "O at 1.91, 1.93, 2.00 and 2.04 Å; nearest metal Ga at 2.95 Å", "moved_from_there_Å": 0.6, "s_electrons_gained_in_r²SCAN": 0.05, "in_the_perfect_film_in_r²SCAN": {"C_Q_MHz": 25.0, "η": 0.49}, "C_Q_MHz": {"r²SCAN": 9.0, "LAK": 9.1, "HSE06": 9.3}, "η": {"r²SCAN": 0.58, "LAK": 0.7, "HSE06": 0.69}}], "other_atoms_within_4_Å": {"columns": "the atom (and its neighbours), its distance from the defect in Å, C_Q in MHz in the perfect film in r²SCAN, the same here in r²SCAN, LAK and HSE06, and η here in r²SCAN", "rows": ["O 94 (InGaZn2, was In2Zn2) 2.28 1.65 -2.60 -2.43 2.60 1.00", "O 111 (In2Ga2, was InGa2) 2.70 4.05 -2.94 -2.81 -3.02 0.49", "O 76 (In2Ga) 2.79 -4.12 3.62 3.29 3.91 0.89", "O 100 (InGaZn) 2.82 5.49 5.63 5.13 5.89 0.47", "O 102 (InGa2) 2.87 3.04 3.32 3.07 3.42 0.24", "Ga 47 (4 O) 2.91 -21.6 -17.1 -17.3 -17.8 0.64", "O 79 (In2Ga) 2.92 5.60 5.67 5.25 5.87 0.45", "In 15 (6 O) 2.94 -270 -257 -256 -270 0.70", "O 159 (InGaZn) 2.96 -4.18 5.18 4.76 5.43 0.85", "O 96 (In2GaZn) 2.96 2.41 1.68 1.61 1.63 0.67", "In 23 (5 O) 3.00 184 -243 -240 -255 0.94", "O 108 (In3Ga) 3.23 2.53 2.07 1.92 2.21 0.56", "O 153 (In2Zn) 3.30 3.20 3.61 3.32 3.73 0.57", "In 10 (6 O) 3.33 -289 -278 -275 -290 0.44", "O 131 (In3Ga) 3.42 -2.30 1.73 1.63 1.93 0.40", "O 74 (InGa2) 3.53 5.44 5.93 5.49 6.18 0.24", "O 157 (In2Zn, was In2GaZn) 3.63 -1.86 3.28 2.99 3.55 0.78", "O 163 (In3Zn) 3.64 4.02 3.57 3.41 3.72 0.73", "Ga 44 (4 O) 3.65 18.2 17.6 17.6 18.2 0.56", "O 161 (In2GaZn) 3.68 -2.17 -2.22 -2.05 -2.32 0.72", "Ga 29 (4 O) 3.71 13.4 -12.8 -12.8 -13.4 0.50", "In 8 (4 O) 3.96 303 354 347 374 0.62", "In 9 (5 O) 3.98 -274 -251 -248 -266 0.65"]}, "run_times": ["r²SCAN ground state, with core levels and field gradients, in VASP, 2 runs (168 atoms): 476 to 764 s each on 16 vCPUs (AMD EPYC, Intel Xeon).", "LAK ground state, with core levels and field gradients, in VASP (168 atoms): 653 s on 16 vCPUs (Intel Xeon).", "HSE06 ground state, with core levels and field gradients, in VASP (168 atoms): 2,329 s on 16 vCPUs (AMD EPYC)."]}